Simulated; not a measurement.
{"formula": "KTl(CN)4", "space_group": "I4_1/a", "property": "lattice thermal conductivity", "of": {"temperature_K": 300}, "method": {"name": "the phonons' Boltzmann equation with three-phonon, four-phonon and isotope scattering, and wave-like tunnelling between branches, on forces from r²SCAN", "program": "The DFT code, phono3py 4.13 and FourPhonon 1.3, with our own scripts for the force constants", "known_error": "In our tests near 300 K, some in PBEsol, crystals that were too anharmonic for this method or had imaginary modes came out at 0.3 to 4 times the measured value."}, "notes": ["Wavevectors q are in the reciprocal axes of the conventional cell.", "The vibrations are calculated without spin–orbit coupling, which can shift them with such heavy atoms.", "The remaining notes are on the crystal's structure and ground state.", "The gap in r²SCAN is typically 20 to 30% too narrow, by our tests."], "caution": "Some of these results are doubtful; see the notes after them.", "values": {"conductivity_W_per_m_K": null}, "structure": {"origin_choice": 2, "cell": {"a": 7.484, "c": 14.771}, "sites": [["K", "4a", 0, 0.25, 0.125], ["Tl", "4b", 0, 0.25, 0.625], ["C", "16f", 0.1537, 0.0653, 0.7105], ["N", "16f", 0.2179, 0.0149, 0.0053]], "relaxed_in": "r²SCAN", "starting_structure": "a measured one from the Crystallography Open Database"}, "ground_state": {"method": "r²SCAN", "program": "dft", "energy_above_hull_meV_per_atom": 493, "magnetic_order": "none"}, "notes_on_the_results": {"notes": ["The conductivity isn't settled, since at 300 K the calculated widths of its phonons are on average 82.3% of their frequencies, counting none as over 100%, and we trust this perturbation theory only up to 8%. Without four-phonon scattering, whose calculated rates are unsure once they are so high, the mean width would be 11.8%. The fitted force constants give no imaginary phonon.", "The solution itself came to 2.02 W/(m K), as a mean over directions. That and the figures below may be far off, and count as no values. In our tests, crystals that were too anharmonic mostly came out at 0.4 to 0.9 times their measured conductivities, but CuI at 4 times. The force constants were fitted to the forces in 70 randomly displaced supercells, with Born charges found by perturbation theory with r²SCAN.", "By direction, the solution came to 2.03 W/(m K) in the plane of a and b, and 2.01 along c.", "The heat capacity is 1.60 MJ/(m³ K). In displacements as large as classical thermal motion's, the cubic forces are 19% of the harmonic ones. The strongest bonds set that figure, which says little of a loosely held atom. Over all the modes, most of which carry little heat, the phonons' widths are on average 82.3% of their frequencies, and would be 11.8% without four-phonon scattering. Four-phonon collisions make 69% of the scattering of those that carry the heat.", "Half of the heat is carried by phonons below 19 cm⁻¹, and nine tenths below 91, in a spectrum that reaches 2237 and whose widest gap runs from 361 to 2235. Half is carried by free paths of over 1.00 nm, in modes that hold 0.47% of the heat capacity. Half is carried by phonons that are faster than 1.2 km/s, and half by those that live longer than 0.76 ps. These medians follow whichever modes still carry the heat, so more scattering can raise them.", "By frequency, in steps of 20 cm⁻¹ from zero, the shares of the heat are 51, 28, 4, 4, 4, 3 and 3%, with 2% above 140. By branch, counted from the lowest at each wavevector, the first 6 carry 24, 18, 33, 3, 2 and 2%, and the other 54 together 17%.", "These are the 8 modes with the largest shares of the heat on this mesh of 294 wavevectors, each with its number of equivalent wavevectors, its frequency, speed and lifetime, and their joint share: branch 3 at q = (1/7, 0, 0), ×4, 16 cm⁻¹, 2.4 km/s, 3.3 ps, 14.9%; branch 1 at q = (1/7, 0, 0), ×4, 6 cm⁻¹, 1.7 km/s, 2.8 ps, 6.2%; branch 3 at q = (1/7, 0, 1/3), ×8, 23 cm⁻¹, 2.1 km/s, 0.76 ps, 5.1%; branch 1 at q = (1/7, 1/7, 0), ×4, 11 cm⁻¹, 1.7 km/s, 2.1 ps, 4.5%; branch 3 at q = (0, 0, 1/3), ×2, 18 cm⁻¹, 2.2 km/s, 1.3 ps, 3.2%; branch 3 at q = (1/7, 1/7, 0), ×4, 20 cm⁻¹, 2.1 km/s, 1.0 ps, 3.2%; branch 1 at q = (1/7, 0, 1/3), ×8, 11 cm⁻¹, 1.1 km/s, 1.4 ps, 2.9%; branch 2 at q = (1/7, 0, 0), ×4, 8 cm⁻¹, 1.3 km/s, 1.8 ps, 2.4%. The modes nearest Γ also stand for the longer waves that the mesh misses, so their shares, and those of the lowest frequencies, depend on the mesh. The four-phonon rates are sampled at random, so the lifetime and share of a mode that is scattered mostly that way can be far off.", "It would be 5% higher without four-phonon scattering, the same with one isotope of each element, and the same by relaxation times. Tunnelling between modes gives 99% of it, or 2.0 W/(m K), which is left out of the shares of the heat above. In grains of 100 nm, whose walls scatter every phonon, it is 2.02 W/(m K), or 100% as much. That includes 2.0 W/(m K) of tunnelling, which was calculated again with the walls' scattering added to the modes' widths. Of the heat in those grains, tunnelling aside, half is carried below 20 cm⁻¹ and nine tenths below 92, and the lowest three branches carry 75%. Tunnelling isn't calculated again for the mean values without four-phonon scattering and with one isotope of each element, but is held at 2.0 W/(m K).", "By the fitted force constants, the lowest optical mode at Γ is 47 cm⁻¹, moving the atoms mostly perpendicular to c, with 84% of its kinetic energy on Tl; and the lowest mode of the waves that double the cell, at the zone-boundary point q = (0, 0, 1), is 21 cm⁻¹, moving the atoms mostly perpendicular to c, with 48% of its kinetic energy on Tl, 23% on N, 16% on K and 13% on C. Under 40 cm⁻¹ the fit can be off by tens of cm⁻¹, and can hide a weak instability. A mode can be low because its atoms are heavy, so these shares needn't show which atom is held most loosely.", "At 300 K its phonons are strongly damped. Heat then also shifts their frequencies, which is left out, and can change the value by a third or more. The widths and the four-phonon share may be too high, and the conductivity too low, since the crystal has stiff bonds, with phonons up to 2237 cm⁻¹, and where such bonds swing, as in a molecular ion, this method can overstate four-phonon scattering.", "In its harmonic spectrum, by frozen waves, a mode at Γ or on the zone's boundary is too soft, beside the calculation's noise, to be sure of its frequency or that it's real."]}, "run_times": {"this_property": ["Drawing of randomly displaced supercells: 3 s on 4 vCPUs (AMD EPYC).", "r²SCAN single point, 74 runs: from 5 s (60 atoms, 4 k-points) to 45 s (80 atoms, 4 k-points) on 16 vCPUs (Intel Xeon), summing to 16 min.", "r²SCAN DFPT permittivity and Born charges with their ground state (20 atoms, 3×3×3 k-mesh, further k-points of its own for the field's response): 19 s on 16 vCPUs (Intel Xeon).", "phono3py and FourPhonon, phonon Boltzmann transport with three-phonon scattering and randomly sampled four-phonon processes, after a fit of force constants to given forces (20 atoms, 294 three-phonon q-points): 5.1 min on 16 vCPUs (AMD EPYC).", "Together these used 5.6 vCPU-hours."]}}